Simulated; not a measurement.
{"material": "amorphous Hf₆₈Sr₃₂ oxide", "family": "amorphous high-κ oxides", "design": {"base": "Hf", "second": "Sr", "second_percent": 32, "third": null, "third_percent": 0, "fourth": null, "fourth_percent": 0, "nitrogen": 0}, "nominal_atomic_percent": {"Hf": 25.37, "O": 62.69, "Sr": 11.94}, "method": "One cell of this glass, which learned potentials quenched from the melt and DFT then relaxed. One cell's values scatter about the glass's. Springs kept the hot anions from pairing. So fast a quench leaves more disorder than a real glass has, and the composition may really crystallise or unmix. VASP then calculated the cells in r²SCAN+rVV10 at one k-point, without spin. A cell counts as relaxed if no force is over 0.15 eV/Å. A learned potential proposes how the ions follow a strain or a field, and directions in which it slides are pinned. That can leave one cell's modulus a fifth too high. The moduli are Voigt's averages, an upper bound. Neighbours are counted within 1.32 times the cation's usual distance to its three nearest anions, and their means are over the cations. The mean bond length averages each kind of bond's median. The formation energy is from the elements' crystals and molecules, whose runs had their own cutoff and k-meshes, with no correction. The electrons' responses are plain r²SCAN's. The spectrum is of independent electrons on a finer mesh, with the empty bands raised by HSE06's shift. Tauc's line is fitted where α is 30,000 to 200,000 per cm, and no gap is given where it ends well below the cells' lowest transitions. The index is at 633 nm, from ε∞ in a finite field, with that spectrum's dispersion.", "check_against_measurements": {"summary": "Against measurements on dense films and bulk glasses of oxides and oxynitrides, this method's mean error, and its root-mean-square error in a change, were: density 1% low and 5% (45 cases); Young's modulus 18% low and 21% (29 cases); index 1% high and 3% (34 cases); dielectric constant κ 3% low and 37% (76 cases); Tauc gap 13% low and 23% (31 cases, and 1 with no value). Over amorphous materials of all sorts, they were 1% high and 2% for 50 bond lengths, and 1% high and 13% for 53 coordination numbers. No formation energy or thermal conductivity was compared.", "properties": {"density": {"bar": "met", "least_change_taken_as_resolved": "12%"}, "Young's modulus": {"bar": "missed, with an error in a change of 21% (23% among films), against a bar of 11% and 64% for predicting no change", "least_change_taken_as_resolved": "26%"}, "refractive index": {"bar": "missed, with an error in a change of 4.1% among films, against a bar of 3.5% and 19% for predicting no change", "least_change_taken_as_resolved": "7%"}, "dielectric constant κ": {"bar": "missed, with an error in a change of 37% (45% among films), against a bar of 15% and 90% for predicting no change", "least_change_taken_as_resolved": "57%"}, "Tauc gap": {"bar": "missed, with an error in a change of 23%, against a bar of 9% and 39% for predicting no change", "least_change_taken_as_resolved": "26%"}, "mean bond length": {"bar": "missed, with an error in a change of 2.7% among films, against a bar of 2% and 22% for predicting no change", "least_change_taken_as_resolved": "4%"}, "mean coordination number": {"bar": "missed, with an error in a change of 13% (15% among films), against a bar of 10% and 69% for predicting no change", "least_change_taken_as_resolved": "17%"}}}, "atoms_in_the_cell": {"Hf": 26, "O": 64, "Sr": 12}, "density_g_per_cm3": 7.493, "youngs_modulus_gpa": 106.552, "mean_coordination": 6.211, "mean_bond_length_angstrom": 2.251, "formation_energy_ev_per_atom": -3.632, "static_dielectric_constant": 14.025, "refractive_index": 1.933, "tauc_gap_ev": 5.51, "bulk_modulus_gpa": 83.108, "shear_modulus_gpa": 41.417, "electronic_dielectric_constant": 3.632, "hse06_gap_between_levels_at_gamma_ev": 5.178, "failures": [], "structure_from_the_learned_potential": {"cubic_cell_side_angstrom": 11.432, "positions_angstrom": {"Hf": [[10.523, 5.882, 4.252], [7.376, 9.301, 7.814], [9.96, 8.239, 2.311], [4.364, 3.573, 8.298], [4.327, 0.26, 7.364], [1.254, 10.292, 7.395], [9.296, 7.673, 10.106], [10.375, 2.601, 9.998], [10.173, 8.717, 6.145], [4.2, 9.61, 9.945], [4.758, 6.761, 7.348], [3.827, 6.073, 10.153], [1.748, 3.761, 11.184], [1.363, 6.867, 1.105], [4.845, 3.354, 5.215], [2.398, 5.187, 6.144], [3.196, 0.562, 4.429], [6.638, 7.662, 0.378], [10.087, 10.787, 8.854], [1.543, 3.903, 3.327], [7.314, 4.694, 9.485], [9.959, 4.924, 7.357], [2.096, 0.825, 10.126], [0.593, 9.395, 11.075], [6.522, 2.434, 2.752], [9.373, 2.701, 4.076]], "O": [[2.937, 10.597, 8.568], [10.757, 10.621, 6.79], [6.365, 7.748, 6.873], [5.042, 6.423, 0.16], [0.431, 8.87, 1.662], [9.883, 6.659, 6.145], [11.222, 6.384, 2.215], [3.692, 4.021, 10.238], [3.06, 5.459, 8.129], [0.826, 11.322, 0.002], [2.535, 2.051, 0.275], [6.152, 4.26, 4.052], [4.67, 11.065, 5.528], [1.77, 1.971, 3.802], [11.204, 3.567, 0.175], [0.497, 0.429, 8.67], [2.084, 4.712, 1.622], [3.608, 1.693, 8.824], [9.948, 9.684, 10.563], [5.283, 2.063, 6.845], [5.679, 3.496, 1.386], [3.303, 4.404, 4.325], [2.838, 7.34, 2.28], [2.533, 8.625, 11.116], [6.071, 7.769, 2.221], [8.298, 9.325, 5.859], [10.794, 8.185, 4.25], [5.485, 5.582, 8.997], [1.075, 2.715, 9.558], [10.954, 3.956, 3.317], [11.222, 7.422, 11.004], [9.431, 10.135, 2.456], [9.6, 0.835, 10.23], [7.856, 6.146, 10.835], [3.701, 11.224, 10.977], [5.155, 4.878, 6.577], [8.698, 3.575, 10.402], [3.38, 6.964, 5.91], [7.926, 4.715, 7.619], [8.918, 6.538, 3.262], [10.093, 2.951, 7.992], [8.237, 11.145, 8.105], [1.144, 5.634, 4.529], [7.415, 8.45, 9.653], [0.571, 9.334, 9.048], [10.236, 1.01, 4.171], [1.899, 5.86, 10.778], [7.603, 1.961, 4.768], [0.578, 4.887, 7.041], [8.461, 2.958, 2.355], [2.544, 10.522, 3.371], [10.005, 6.079, 8.979], [4.679, 1.855, 3.841], [0.911, 8.524, 6.541], [9.477, 4.345, 5.347], [5.528, 10.361, 8.375], [5.643, 9.356, 11.337], [2.313, 0.327, 6.293], [3.951, 7.791, 8.94], [6.156, 3.039, 9.222], [9.459, 8.7, 8.18], [3.033, 3.294, 6.585], [6.652, 0.626, 1.939], [8.651, 8.102, 0.737]], "Sr": [[7.711, 2.031, 7.368], [4.999, 1.946, 11.231], [0.275, 0.04, 2.523], [4.115, 9.389, 1.818], [0.921, 6.92, 8.692], [7.381, 6.05, 5.262], [7.925, 11.018, 4.136], [8.169, 10.836, 0.432], [9.343, 4.821, 1.11], [0.851, 2.256, 7.052], [1.885, 8.191, 4.318], [4.7, 5.566, 2.409]]}}, "structure_relaxed_by_dft": {"cubic_cell_side_angstrom": 11.418, "positions_angstrom": {"Hf": [[10.51, 5.87, 4.255], [7.37, 9.292, 7.826], [9.94, 8.226, 2.33], [4.355, 3.558, 8.288], [4.321, 0.257, 7.355], [1.257, 10.275, 7.382], [9.294, 7.654, 10.103], [10.366, 2.596, 9.982], [10.157, 8.695, 6.155], [4.187, 9.592, 9.927], [4.75, 6.76, 7.337], [3.829, 6.052, 10.138], [1.748, 3.755, 11.156], [1.355, 6.84, 1.102], [4.847, 3.346, 5.211], [2.408, 5.188, 6.127], [3.197, 0.567, 4.423], [6.63, 7.656, 0.373], [10.095, 10.764, 8.852], [1.542, 3.913, 3.331], [7.291, 4.683, 9.474], [9.948, 4.914, 7.35], [2.087, 0.827, 10.106], [0.585, 9.374, 11.078], [6.514, 2.448, 2.742], [9.36, 2.708, 4.07]], "O": [[2.939, 10.564, 8.551], [10.747, 10.6, 6.78], [6.376, 7.731, 6.897], [5.064, 6.387, 0.15], [0.421, 8.853, 1.669], [9.862, 6.642, 6.149], [11.192, 6.376, 2.217], [3.682, 4.001, 10.22], [3.062, 5.45, 8.112], [0.812, 11.308, 11.407], [2.526, 2.045, 0.281], [6.153, 4.254, 4.042], [4.679, 11.05, 5.514], [1.767, 1.984, 3.827], [11.19, 3.558, 0.178], [0.512, 0.436, 8.634], [2.07, 4.709, 1.614], [3.6, 1.677, 8.814], [9.94, 9.663, 10.572], [5.277, 2.062, 6.84], [5.67, 3.518, 1.376], [3.303, 4.403, 4.311], [2.835, 7.337, 2.269], [2.53, 8.623, 11.096], [6.047, 7.777, 2.221], [8.288, 9.316, 5.867], [10.779, 8.173, 4.259], [5.469, 5.555, 8.967], [1.072, 2.715, 9.532], [10.938, 3.958, 3.322], [11.217, 7.399, 10.996], [9.413, 10.131, 2.45], [9.595, 0.827, 10.215], [7.852, 6.142, 10.806], [3.685, 11.207, 10.964], [5.133, 4.891, 6.545], [8.69, 3.57, 10.377], [3.373, 6.978, 5.898], [7.913, 4.702, 7.614], [8.897, 6.539, 3.277], [10.085, 2.935, 7.972], [8.24, 11.128, 8.104], [1.148, 5.645, 4.516], [7.416, 8.46, 9.675], [0.555, 9.345, 9.042], [10.231, 1.016, 4.194], [1.899, 5.85, 10.755], [7.581, 1.976, 4.754], [0.581, 4.876, 7.01], [8.457, 2.962, 2.341], [2.523, 10.521, 3.366], [10.013, 6.065, 8.972], [4.678, 1.855, 3.825], [0.902, 8.495, 6.547], [9.457, 4.336, 5.351], [5.528, 10.341, 8.366], [5.626, 9.345, 11.319], [2.329, 0.324, 6.289], [3.949, 7.769, 8.94], [6.146, 3.019, 9.215], [9.452, 8.681, 8.183], [3.036, 3.283, 6.567], [6.615, 0.641, 1.91], [8.644, 8.07, 0.749]], "Sr": [[7.712, 2.025, 7.366], [4.994, 1.927, 11.223], [0.271, 0.049, 2.513], [4.097, 9.4, 1.8], [0.931, 6.919, 8.676], [7.365, 6.043, 5.26], [7.935, 11.012, 4.153], [8.141, 10.818, 0.423], [9.333, 4.825, 1.095], [0.832, 2.247, 6.989], [1.881, 8.193, 4.305], [4.689, 5.576, 2.41]]}}, "run_times": ["melt and quench on the learned potential PET-MAD-S 1.6 (with VASP's single points, to correct its pressure), 6 runs (99 to 102 atoms): 5,325 to 9,504 s each on 4 vCPUs (AMD EPYC).", "r²SCAN+rVV10 relaxation in VASP, 6 runs (99 to 102 atoms): 486 to 2,251 s each on 16 vCPUs (AMD EPYC).", "r²SCAN response to a field in VASP, 4 runs (99 to 102 atoms): 961 to 2,230 s each on 16 vCPUs (AMD EPYC, Intel Xeon).", "r²SCAN+rVV10 force constants in VASP, 4 runs (99 to 102 atoms): 626 to 901 s each on 16 vCPUs (AMD EPYC, Intel Xeon).", "r²SCAN+rVV10 elastic constants in VASP, 6 runs (99 to 102 atoms): 941 to 2,155 s each on 16 vCPUs (AMD EPYC, Intel Xeon).", "HSE06 levels in VASP, 4 runs (99 to 102 atoms): 264 to 425 s each on 16 vCPUs (AMD EPYC, Intel Xeon).", "r²SCAN optical spectrum in VASP, 4 runs (99 to 102 atoms): 766 to 1,046 s each on 16 vCPUs (AMD EPYC)."]}